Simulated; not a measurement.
{"formula": "MgCdTe2", "space_group": "Cm", "property": "band gap under pressure", "method": {"name": "r²SCAN+rVV10, from cells of slightly less and more volume with the shape and atoms relaxed, at 0 K", "program": "dft", "known_error": "In our tests of r²SCAN on nine mostly stiff crystals without moments, the gap's dE/d ln V was on average 1.0 eV from the measured one and its dE/dP 7 meV per GPa, though a soft crystal's error per GPa can be many times that."}, "notes": ["The slopes leave out spin–orbit coupling, which can change them.", "The remaining notes are on the crystal's structure and ground state.", "The gap in r²SCAN+rVV10 is typically 20 to 30% too narrow, by our tests.", "With spin–orbit coupling a gap in r²SCAN+rVV10 is usually too narrow, so it needn't be nearer the real one than the gap without."], "values": {"gap_slope_with_pressure_meV_per_GPa": 94.3, "gap_slope_with_log_volume_eV": -3.82, "least_direct_gap_slope_with_log_volume_eV": -3.82, "hydrostatic_bulk_modulus_GPa": 40.5}, "structure": {"cell": {"a": 15.197, "b": 4.586, "c": 7.92, "beta": 100.07}, "sites": [["Mg", "2a", 0, 0, 0], ["Mg", "2a", 0.2507, 0, 0.7508], ["Cd", "2a", 0.5011, 0, 0.5003], ["Cd", "2a", 0.7504, 0, 0.2471], ["Te", "2a", 0.065, 0, 0.6922], ["Te", "2a", 0.3123, 0, 0.4398], ["Te", "2a", 0.5613, 0, 0.1826], ["Te", "2a", 0.814, 0, 0.9322]], "relaxed_in": "r²SCAN+rVV10", "starting_structure": "a calculated one from the Alexandria database"}, "ground_state": {"method": "r²SCAN+rVV10", "program": "dft", "energy_above_hull_meV_per_atom": 2, "band_gap_eV": 2.05, "band_gap_with_spin_orbit_eV": 1.8, "magnetic_order": "none"}, "notes_on_the_results": {"notes": ["With 2% less and more volume (steps of 0.02 in ln V), and the shape and atoms relaxed, the pressure changes by +0.85 and −0.78 GPa, which is a bulk modulus of 40.5 GPa. Each 1% of volume changes a by 0.33%, b by 0.33% and c by 0.34%, and the angles too.", "The r²SCAN+rVV10 gap changes by +77 meV when squeezed and by −76 meV when stretched, so dE/d ln V is −3.82 eV and dE/dP is 94.3 meV per GPa.", "The gap stays direct, so the least direct gap has nearly the same slope."]}, "run_times": {"this_property": ["r²SCAN+rVV10 relaxation in a fixed cell, 7 runs (8 atoms, 128 k-points): from 9 s (1 step) to 22 s (4 steps) on 16 vCPUs (AMD EPYC), summing to 2.0 min.", "r²SCAN+rVV10 single point with band energies, 3 runs (8 atoms, 36 k-points): from 15 s (bands at 49 k-points) to 19 s (bands at 44 k-points) on 4 vCPUs (AMD EPYC), summing to 53 s.", "Together these used 35 vCPU-minutes."]}}